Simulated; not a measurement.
{"formula": "Na4Bi3MnS8", "space_group": "R-3m", "property": "magnetocrystalline anisotropy and orbital moments", "method": {"name": "r²SCAN with spin–orbit coupling, in the projected form, by second variation, summed by tetrahedra", "program": "dft", "known_error": "On 20 ferromagnetic metals in our tests, given their measured structures and orders, it had the measured easy direction for 16 and the anisotropy constant within a factor of two for 10, but another order can reverse its sign. r²SCAN has no unique form for spins that can tilt. On 60 random magnets with small cells, in the DFT code but with smearing, older PAW data and coarser k-meshes, the spin–orbit part in its multicollinear form, which we trust less, differed from the projected form's by a median of 21%, and had the other sign for 6. In the projected form, second variation came within 10% of self-consistent runs for 56 of the 58 of those that had both."}, "notes": ["With so heavy an element, second variation can be a third off a self-consistent result.", "The anisotropy is for 0 K, and includes the dipolar energy. We haven't tested the orbital moments against measurements.", "An element's sites are numbered as they come in the structure.", "The remaining notes are on the crystal's structure and ground state.", "Without a U, r²SCAN can turn an insulating sulfide or selenide with moments into a metal, as r²SCAN did GaV₄S₈ in our tests, though most such metals had no gap in HSE06 either.", "r²SCAN can give a metal moments that are too large, or that the real one lacks, and can choose the wrong order."], "caution": "The crystal's structure or ground state is in some doubt; see the notes after the results.", "structure": {"cell": {"a": 7.915, "c": 20.07}, "sites": [["Na", "3a", 0, 0, 0], ["Na", "9e", 0.5, 0, 0], ["Bi", "9d", 0.5, 0, 0.5], ["Mn", "3b", 0, 0, 0.5], ["S", "6c", 0, 0, 0.2481], ["S", "18h", 0.1532, 0.8468, 0.5745]], "relaxed_in": "r²SCAN", "starting_structure": "a calculated one from the Alexandria database"}, "values": {"anisotropy_constant_MJ_per_m3": 0.046, "anisotropy_energy_meV_per_magnetic_atom": 0.1, "easy_axis": "c", "direction_is_clear_of_the_k_point_error": true, "spin_magnetisation_T": 0.13, "orbital_moments_μB": {"spins along c": {"Mn": 0.004, "S2": 0.002}, "spins along a": {"Mn": 0.004, "S2": 0.002}}}, "ground_state": {"method": "r²SCAN", "program": "dft", "energy_above_hull_meV_per_atom": 48, "magnetic_order": "ferromagnetic"}, "notes_on_the_results": {"notes": ["Spin–orbit coupling is added to the collinear state by second variation. In r²SCAN the spin moments within atomic spheres are Mn 4.00, S2 −0.04 μB.", "The easy axis is c. Spins at right angles to it, along a, cost 0.105 meV per magnetic atom more, so K = 0.046 MJ/m³.", "In meV per magnetic atom, the energy along a less that along c is made of +0.105 from spin–orbit coupling in second variation with smearing, +0.001 from removing the smearing and −0.001 from the dipolar fields between the atoms (without a sample's shape). Half the change in each element's spin–orbit energy is Na +0.000, Bi +0.059, Mn +0.081, S −0.026. That splits what two elements cause together equally between them, and would add up to the first part if second order were exact.", "Orbital moments are means over a site's atoms, projected on orthogonalised (Löwdin) atomic orbitals, in second variation, and positive where parallel to the atom's spin.", "The anisotropy field 2|K|/M would be 0.90 T and the hardness 1.88, but no field, magnetic hardness or energy product is given as a value where μ₀M is under 0.2 T.", "The dipolar part is summed over the spin density of the run without spin–orbit coupling. It leaves out each atom's field on itself, taking an atom to be all the points that lie nearest to it.", "In its projected form, r²SCAN sees the spin density only along the direction that is being tested, so a tilt of the spins away from that direction has no exchange field.", "The finest k-mesh has 1,000 points. The directions' energies are summed on it by tetrahedra, which have no smearing but converge more slowly with the k-mesh. The density, the spin and orbital moments and the elements' shares have a Gaussian smearing of 0.1 eV. The PAW data and the cutoff, of 528 eV, are the defaults of the DFT code.", "The remaining notes are on the crystal's structure and ground state.", "The Mn ions lie on a symmetry axis and, by a rough count from the net moment, may have their d level partly filled. Uniform strains that split it led to no clearly lower state, but no run started from a Jahn–Teller distortion that alternates from ion to ion. So r²SCAN could have missed a gap that needs such a distortion, or an order of the orbitals or charges.", "The ground state's Fermi level lies about 0.3 eV below a gap of about 1.7 eV, with 1 hole between them for every 16 atoms."]}, "run_times": {"this_property": ["r²SCAN single point (16 atoms, 5×5×5 k-mesh, spin-polarised): 22 s on 4 vCPUs (Intel Xeon).", "NumPy and SciPy, dipolar sum over the spin density: 12 s on 4 vCPUs (Intel Xeon).", "r²SCAN single point with force-theorem magnetic anisotropy, continued from the converged state (16 atoms, 5×5×5 k-mesh, 10×10×10 k-mesh for the non-self-consistent bands, spin-polarised): 3.1 min on 4 vCPUs (Intel Xeon).", "Together these used 15 vCPU-minutes."]}}